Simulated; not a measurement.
{"formula": "BaIn2O4", "space_group": "P2_1/c", "property": "relaxed structure and ground state", "method": {"name": "revPBE", "program": "dft", "in_general": "The crystal is relaxed with density functional theory in a plane-wave PAW code, using revPBE, a GGA functional, with spin. DFT starts from a learned potential's guess (PET-MAD or PET-OMat) where that lies near the starting structure, and from the starting structure too where the guess goes far. A few collinear magnetic orders are tried wherever a moment survives, and the relaxation keeps the starting symmetry unless such an order lowers it. All this is at 0 K, for perfectly ordered crystals, without zero-point energy, spin–orbit coupling, a Hubbard U or long-range dispersion forces."}, "structure": {"cell": {"a": 10.644, "b": 5.958, "c": 14.792, "beta": 110.34}, "sites": [["Ba", "4e", 0.0781, 0.2468, 0.4411], ["Ba", "4e", 0.2448, 0.7431, 0.3102], ["In", "4e", 0.0812, 0.2445, 0.1869], ["In", "4e", 0.2743, 0.7507, 0.5717], ["In", "4e", 0.378, 0.2466, 0.6959], ["In", "4e", 0.4435, 0.2478, 0.449], ["O", "4e", 0.0089, 0.0283, 0.2721], ["O", "4e", 0.0914, 0.6889, 0.4469], ["O", "4e", 0.1869, 0.0468, 0.6129], ["O", "4e", 0.2161, 0.5107, 0.6577], ["O", "4e", 0.2861, 0.1974, 0.8179], ["O", "4e", 0.3678, 0.58, 0.98], ["O", "4e", 0.4166, 0.05, 0.0647], ["O", "4e", 0.4576, 0.5943, 0.1935]], "relaxed_in": "revPBE", "starting_structure": "a calculated one from the Materials Project", "before_relaxation": {"space_group": "P2_1/c", "cell": {"a": 10.577, "b": 5.93, "c": 14.674, "beta": 109.97}, "sites": [["Ba", "4e", 0.0797, 0.2437, 0.4388], ["Ba", "4e", 0.2447, 0.7424, 0.3093], ["In", "4e", 0.0822, 0.2426, 0.1863], ["In", "4e", 0.2733, 0.7492, 0.5704], ["In", "4e", 0.3788, 0.2457, 0.6939], ["In", "4e", 0.4443, 0.2461, 0.4468], ["O", "4e", 0.0093, 0.0172, 0.2682], ["O", "4e", 0.0907, 0.6934, 0.4469], ["O", "4e", 0.1883, 0.0432, 0.6146], ["O", "4e", 0.2167, 0.5073, 0.6556], ["O", "4e", 0.2835, 0.2016, 0.8177], ["O", "4e", 0.3674, 0.5788, 0.9798], ["O", "4e", 0.4186, 0.0523, 0.0652], ["O", "4e", 0.4602, 0.5962, 0.1917]]}}, "values": {"volume_Å3_per_atom": 15.71, "density_g_per_cm3": 6.51, "formation_energy_eV_per_atom": -1.711, "band_gap_eV": 1.25, "least_direct_gap_eV": 1.25, "magnetic_order": "none"}, "notes_on_the_results": {"notes": ["Relaxed BaIn₂O₄: space group P2_1/c, 56 atoms in the primitive cell, 15.71 Å³ per atom, 6.51 g/cm³", "Neighbours: Ba1 has 11 O at 2.64 to 3.52 Å [1 more O at 3.63 Å]. Ba2 has 9 O at 2.62 to 3.41 Å [1 more O at 3.62 Å]. In1 and In2 have 6 O at 2.12 to 2.39 Å [InO₆ octahedron, uneven bonds, angles 78 to 103°]. In3 has 6 O at 2.15 to 2.44 Å [InO₆ octahedron, uneven bonds, angles 77 to 106°]. In4 has 6 O (5 at 2.10 to 2.39 and 1 at 2.82 Å). O1 has 2 In at 2.12 and 2.13 Å (160° apart) and 4 Ba (3 at 2.68 to 2.92 and 1 at 3.40 Å). O2 has 2 In at 2.20 and 2.21 Å (161° apart) and 4 Ba at 2.64 to 3.33 Å. O3 has 3 In (1 at 2.18, 1 at 2.21 and 1 at 2.31 Å) and 3 Ba (1 at 2.68, 1 at 3.18 and 1 at 3.26 Å). O4 and O6 have 3 In at 2.14 to 2.26 Å and 2 Ba (1 at 2.62 and 1 at 3.29 to 3.52 Å). O5 has 3 In (1 at 2.10, 1 at 2.35 and 1 at 2.39 Å) and 3 Ba (1 at 2.66, 1 at 3.34 and 1 at 3.36 Å). O7 has 4 In at 2.19 to 2.44 Å. O8 has 4 In (3 at 2.15 to 2.34 and 1 at 2.82 Å) and 1 Ba at 3.41 Å. The shortest In–In distance is 3.12 Å and Ba–In 3.48 Å.", "Formation energy: −1.711 eV per atom, from bcc Ba (space group Im-3m), tetragonal In (space group I4/mmm) and O₂ molecules.", "Magnetism: no moments survive from a start with parallel spins.", "Band gap (revPBE): 1.25 eV, direct, at Γ."]}, "run_times": {"this_calculation": ["The learned potential PET-MAD, first guess at the structure, which DFT may not use (56 atoms): 16 s on 4 vCPUs (Intel Xeon).", "revPBE single point, 2 runs (56 atoms): 17 s (50 k-points) and 20 s (12 k-points, spin-polarised) on 16 vCPUs.", "revPBE relaxation (56 atoms, 12 k-points, 7 steps): 39 s on 16 vCPUs (AMD EPYC).", "revPBE single point with band energies, 2 runs (56 atoms, 12 k-points): 11 s (bands at 10 k-points) and 37 s (bands at 40 k-points) on 16 vCPUs (AMD EPYC).", "Together these used 34 vCPU-minutes."]}}